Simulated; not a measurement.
{"formula": "LiRaFeF6", "space_group": "P312", "property": "effective masses", "method": {"name": "r²SCAN+U without spin–orbit coupling or phonons, as the bare bands' conductivity masses, averaged over each edge's carriers at 300 K", "program": "The DFT code and BoltzTraP2 26.3.1"}, "notes": ["A carrier's mass is the harmonic mean over directions.", "The distance to the next band is the least at one k-point, among the states within 0.1 eV of the edge.", "The masses are averaged over magnetic domains.", "Spin–orbit coupling on its heavy atoms can change the masses markedly.", "The moments are held in their order, which a real crystal may have lost at 300 K. Another order, even of nearly the same energy, can halve or double a heavy mass.", "Values are capped at 50 mₑ. A heavier mass is only rough, and the interpolation's noise can make it far too light.", "These masses can depend strongly on the U, and with the same U two codes differed by a quarter in one of our tests. Real carriers in such a crystal may hop as small polarons, which are left out.", "The remaining notes are on the crystal's structure and ground state.", "Nearly all the compounds of Ra from which the hull is built are copies of like elements' compounds, so a missing competing phase is likelier than usual.", "In our tests on five chlorides and bromides, the gap in r²SCAN with a U was up to 1.5 eV too narrow. We have tested no fluoride, whose gap may be several eV too narrow.", "r²SCAN+U can choose the wrong magnetic order, or give one to a crystal that really has none."], "caution": "Some of these results are doubtful; see the notes after them.", "structure": {"cell": {"a": 5.296, "c": 5.701}, "sites": [["Li", "1a", 0, 0, 0], ["Ra", "1d", "1/3", "2/3", 0.5], ["Fe", "1e", "2/3", "1/3", 0], ["F", "6l", 0.3456, 0.0627, 0.1975]], "relaxed_in": "r²SCAN+U (U = 2.5 eV on Fe)", "starting_structure": "a guess, made by putting other elements into another crystal's structure, with its cell estimated from like compounds, by learned potentials and a fit to DFT's volumes"}, "values": {"electron_mass_mₑ": "over 50", "electron_masses_by_direction_mₑ": {"in the ab plane": "over 50", "along c": "over 50"}, "electron_density_of_states_mass_mₑ": "over 50", "distance_to_the_next_conduction_band_of_its_spin_eV": 0.0, "hole_mass_mₑ": 10, "hole_masses_by_direction_mₑ": {"in the ab plane": 10, "along c": 9.8}, "hole_density_of_states_mass_mₑ": 12, "effective_density_of_valence_states_at_300_K_per_cm3": 9.9e+20, "distance_to_the_next_valence_band_of_its_spin_eV": 0.0}, "ground_state": {"method": "r²SCAN+U", "program": "dft", "energy_above_hull_meV_per_atom": 26, "magnetic_order": "antiferromagnetic", "kind_of_order_is_decided_in_this_method": false}, "notes_on_the_results": {"notes": ["Electrons: 910 mₑ in the ab plane and 300 along c, with a harmonic mean of 540. Their density-of-states mass, with all bands and valleys, is 65 mₑ. Two bands of one spin meet at the edge, to within 5 meV.", "The magnetic cell is twice as large as the crystal's primitive cell. That folds the bands, so the next band can be the same one, brought from another wavevector.", "The remaining notes are on the crystal's structure and ground state.", "The magnetic order is undecided, since the lowest states are too close to rank with confidence."], "on_the_method": {"known_error": "We have no test on magnets or on bands as narrow as its electrons' and holes', whose masses depend strongly on the functional and the U, and whose real carriers often hop as small polarons."}}, "run_times": {"this_property": ["r²SCAN+U single point with band energies, 6 runs (18 atoms, 162 k-points, spin-polarised): from 92 s (bands at 37 k-points) to 4.3 min (bands at 320 k-points) on 16 vCPUs (Intel Xeon), summing to 18 min.", "BoltzTraP2, band interpolation and Boltzmann transport (18 atoms, 10 bands, 351 irreducible k-points): 7 s on 4 vCPUs (AMD EPYC).", "Together these used 4.7 vCPU-hours."]}}